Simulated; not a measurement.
{"formula": "NbMn2Pd8", "space_group": "C2/m", "property": "Bader charges", "method": {"name": "r²SCAN, with Bader's analysis of the density", "program": "our DFT code", "known_error": "In our tests on over 100 crystals, our DFT code's and VASP's mean charges of an element differed by 0.01 e in the median, and by about 0.3 e at most, in perchlorates, where our DFT code's match a calculation with all the electrons."}, "notes": ["Sites are numbered by element in the order of the structure's list, and are given only where an element's atoms differ by 0.05 e or more.", "A Bader charge is not an oxidation state: in a salt it's usually smaller, and in an alloy it also counts how the atoms share the space.", "Our own script averages the atoms' charges, and gives any maximum of the density on a bond between two like atoms of a non-metal or metalloid to those atoms.", "Electrons between the atoms, as in an electride, count as an atom's unless the density has a maximum there.", "The remaining notes are on the crystal's structure and ground state.", "r²SCAN can give a metal moments that are too large, or that the real one lacks, and can choose the wrong order."], "values": {"mean_charges_e": {"Nb": 1.54, "Mn": 0.87, "Pd": -0.41}, "charges_of_unlike_sites_e": {"Pd1": -0.43, "Pd2": -0.4, "Pd3": -0.47, "Pd4": -0.35}, "mean_basin_volumes_Å3": {"Nb": 12.7, "Mn": 11.3, "Pd": 16.3}}, "structure": {"cell": {"a": 14.039, "b": 3.958, "c": 6.199, "beta": 106.05}, "sites": [["Nb", "2a", 0, 0, 0], ["Mn", "4i", 0.2764, 0, 0.3568], ["Pd", "4i", 0.0956, 0, 0.4523], ["Pd", "4i", 0.1809, 0, 0.9175], ["Pd", "4i", 0.3621, 0, 0.8152], ["Pd", "4i", 0.456, 0, 0.2714]], "relaxed_in": "r²SCAN", "starting_structure": "a calculated one from the Alexandria database"}, "ground_state": {"method": "r²SCAN", "program": "our DFT code", "energy_above_hull_meV_per_atom": 53, "magnetic_order": "antiferromagnetic"}, "run_times": {"this_property": ["Our DFT code, r²SCAN single point with Bader charges (22 atoms, 280 k-points, spin-polarised): 1.9 min on 16 vCPUs (AMD EPYC)."]}}